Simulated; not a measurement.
{"material": "β-Al₀.₅In₀.₂₅Ga₁.₂₅O₃/β-AlIn₀.₂₅Ga₀.₇₅O₃ on β-AlIn₀.₂₅Ga₀.₇₅O₃(010)", "family": "junctions of β-Ga₂O₃'s alloys", "design": {"substrate": "beta-AlIn0.25Ga0.75O3", "face": "010", "first": "beta-Al0.5In0.25Ga1.25O3", "second": "beta-AlIn0.25Ga0.75O3"}, "junction": "β-Al₀.₅In₀.₂₅Ga₁.₂₅O₃/β-AlIn₀.₂₅Ga₀.₇₅O₃ on β-AlIn₀.₂₅Ga₀.₇₅O₃(010)", "structure": "β-gallia", "substrate": "β-AlIn₀.₂₅Ga₀.₇₅O₃", "face": "(010)", "method": {"program": "dft", "version": "0.2.0 for most permittivities and relaxations of superlattices", "settings": "PAW at 520 eV. Each layer is relaxed in r²SCAN as a strained bulk crystal. Its band edges are those of a dielectric-dependent hybrid, which is PBE0 with its share of exact exchange set once to the inverse of the layer's electronic permittivity in r²SCAN. r²SCAN adds the shifts from a finer k-mesh and from spin–orbit coupling. The potentials at the atoms of an r²SCAN superlattice line up the two layers, whose middles are held while the interfaces relax, and the barriers are the mean of its two interfaces'."}, "check_against_measurements": {"summary": "The barrier for electrons was compared with 10 measured junctions of β-(Al,Ga)₂O₃ on β-Ga₂O₃ (Bhuiyan et al., 2020, 2021 and 2023; Wakabayashi et al., 2018), each a valence offset from photoemission plus measured gaps, with up to 52% Al, which was rounded to eighths. Its mean error was 0.07 eV in a value and 0.12 eV in a change between two junctions, but nine of the ten come from one laboratory and are uncertain by 0.15 to 0.2 eV, and four are on (100), which isn't offered here since its calculated value depends by up to 0.2 eV on where the alloy's cell is cut. The barrier for holes, on which the type of alignment rests, failed its check, and the face's effect, alloys with In or more Al, other substrates and the gaps are unchecked.", "properties": {"barrier for electrons": {"bar": "met", "least_change_taken_as_resolved": "0.2 eV"}}, "failed": {"barrier for holes": "an error in a change of 0.133 eV, against a bar of 0.06 and 0.125 for predicting no change"}}, "warnings": "An alloy is one small ordered cell, the interfaces are undoped, and the atoms don't vibrate. Whether a layer could be grown, or would relax its strain, separate or take another structure, is untested.", "definitions": "The barrier for electrons is the second layer's conduction edge less the first's, and that for holes is the first's valence edge less the second's. Of the four methods, the last is the result, and the only one that the check against measurements speaks of. The substrate only sets the lattice in the plane. Strain is positive under tension, against a lattice that in an alloy is interpolated linearly between calculated ones.", "barriers_from_the_first_layer_into_the_second_eV": {"r²SCAN": {"electrons": 0.374, "holes": 0.056}, "HSE06": {"electrons": 0.35, "holes": 0.083}, "dielectric-dependent hybrid": {"electrons": 0.41, "holes": 0.196}, "that hybrid with spin–orbit coupling": {"electrons": 0.41, "holes": 0.195}}, "calculated_alignment": "straddling (type I)", "layers": [{"material": "β-Al₀.₅In₀.₂₅Ga₁.₂₅O₃", "is_an_ordered_model_of_an_alloy": true, "strains_along_the_cell_vectors_in_the_plane_percent": [-0.81, -0.9], "principal_strains_in_the_plane_percent": [-0.94, -0.8], "strain_along_the_growth_percent": 0.26, "mean_bonds_A": {"In–O": 2.126, "Ga–O": 1.99, "Al–O": 1.95, "Ga–O in tetrahedra": 1.84}, "electronic_permittivity_r2scan": 3.58, "share_of_exact_exchange": 0.279, "orbitals_of_the_edges_r2scan": {"valence": {"O 2p": 0.983, "Ga 3d": 0.01}, "conduction": {"O 2s": 0.297, "O 2p": 0.066, "In 5s": 0.132, "Ga 4s": 0.417, "Ga 4p": 0.006, "Al 3s": 0.076}}, "gap_eV": {"r²SCAN": 3.068, "HSE06": 4.172, "dielectric-dependent hybrid": 5.19, "that hybrid with spin–orbit coupling": 5.191}, "structure_before_relaxing_A": {"symbols": ["O", "O", "O", "O", "O", "O", "O", "O", "O", "O", "O", "O", "In", "Ga", "Al", "Al", "Ga", "Ga", "Ga", "Ga"], "cell": [[5.767, 0.0, 0.0], [-2.839253, 11.878384, 0.0], [0.0, 0.0, 3.069993]], "positions": [[0.165893, 1.959933, 0.0], [2.75563, 2.05496, 0.0], [0.07385, 5.891679, 0.0], [2.853898, 5.986706, 0.0], [0.172117, 9.823424, 0.0], [2.761854, 9.918451, 0.0], [4.273524, 0.047514, 1.534996], [1.591743, 3.884232, 1.534996], [4.18148, 3.979259, 1.534996], [-1.253733, 7.899126, 1.534996], [1.336004, 7.994153, 1.534996], [-1.345777, 11.830871, 1.534996], [2.990816, 4.038651, 0.0], [-0.063069, 7.839734, 0.0], [1.356558, 1.900541, 1.534996], [1.57119, 9.977843, 1.534996], [4.329232, 1.069055, 0.0], [-1.401485, 10.80933, 0.0], [0.018141, 4.870138, 1.534996], [2.909606, 7.008247, 1.534996]]}, "structure_after_relaxing_A": {"symbols": ["O", "O", "O", "O", "O", "O", "O", "O", "O", "O", "O", "O", "In", "Ga", "Al", "Al", "Ga", "Ga", "Ga", "Ga"], "cell": [[5.767, 0.0, 0.0], [-2.839253, 11.878384, 0.0], [0.0, 0.0, 3.062065]], "positions": [[0.167892, 1.802323, 0.0], [2.662442, 1.879501, 0.0], [0.135679, 5.965203, 0.0], [2.898801, 6.154921, 0.0], [0.204441, 9.879818, 0.0], [2.708813, 9.941345, 0.0], [4.266969, -0.040209, 1.531033], [1.465124, 3.740166, 1.531033], [4.346513, 3.922252, 1.531033], [-1.20101, 7.983966, 1.531033], [1.357748, 8.119041, 1.531033], [-1.396134, 11.811167, 1.531033], [2.96456, 4.03211, 0.0], [-0.014816, 7.91282, 0.0], [1.288166, 1.774818, 1.531033], [1.556031, 10.017381, 1.531033], [4.295909, 0.978389, 0.0], [-1.429805, 10.797191, 0.0], [0.058356, 4.942022, 1.531033], [2.941795, 7.169618, 1.531033]]}}, {"material": "β-AlIn₀.₂₅Ga₀.₇₅O₃", "is_an_ordered_model_of_an_alloy": true, "strains_along_the_cell_vectors_in_the_plane_percent": [0.0, 0.0], "principal_strains_in_the_plane_percent": [0.0, 0.0], "strain_along_the_growth_percent": -0.3, "mean_bonds_A": {"In–O": 2.127, "Al–O": 1.948, "Ga–O in tetrahedra": 1.837, "Al–O in tetrahedra": 1.793}, "electronic_permittivity_r2scan": 3.39, "share_of_exact_exchange": 0.295, "orbitals_of_the_edges_r2scan": {"valence": {"O 2p": 0.98, "Al 3p": 0.007}, "conduction": {"O 2s": 0.287, "O 2p": 0.093, "In 5s": 0.165, "Al 3s": 0.136, "Al 3p": 0.008, "Ga 4s": 0.297, "Ga 4p": 0.012}}, "gap_eV": {"r²SCAN": 3.497, "HSE06": 4.606, "dielectric-dependent hybrid": 5.796, "that hybrid with spin–orbit coupling": 5.796}, "structure_before_relaxing_A": {"symbols": ["O", "O", "O", "O", "O", "O", "O", "O", "O", "O", "O", "O", "In", "Al", "Al", "Al", "Ga", "Al", "Ga", "Ga"], "cell": [[5.767, 0.0, 0.0], [-2.839253, 11.878384, 0.0], [0.0, 0.0, 3.021]], "positions": [[0.165893, 1.959933, 0.0], [2.75563, 2.05496, 0.0], [0.07385, 5.891679, 0.0], [2.853898, 5.986706, 0.0], [0.172117, 9.823424, 0.0], [2.761854, 9.918451, 0.0], [4.273524, 0.047514, 1.5105], [1.591743, 3.884232, 1.5105], [4.18148, 3.979259, 1.5105], [-1.253733, 7.899126, 1.5105], [1.336004, 7.994153, 1.5105], [-1.345777, 11.830871, 1.5105], [2.990816, 4.038651, 0.0], [-0.063069, 7.839734, 0.0], [1.356558, 1.900541, 1.5105], [1.57119, 9.977843, 1.5105], [4.329232, 1.069055, 0.0], [-1.401485, 10.80933, 0.0], [0.018141, 4.870138, 1.5105], [2.909606, 7.008247, 1.5105]]}, "structure_after_relaxing_A": {"symbols": ["O", "O", "O", "O", "O", "O", "O", "O", "O", "O", "O", "O", "In", "Al", "Al", "Al", "Ga", "Al", "Ga", "Ga"], "cell": [[5.767, 0.0, 0.0], [-2.839253, 11.878384, 0.0], [0.0, 0.0, 3.011911]], "positions": [[0.17774, 1.760923, 0.0], [2.657158, 1.869027, 0.0], [0.135324, 6.05225, 0.0], [2.897963, 6.174111, 0.0], [0.14248, 9.848016, 0.0], [2.740309, 9.961091, 0.0], [4.241744, -0.058562, 1.505956], [1.449574, 3.752887, 1.505956], [4.366775, 3.938039, 1.505956], [-1.149983, 7.970535, 1.505956], [1.329035, 8.120868, 1.505956], [-1.397208, 11.716723, 1.505956], [2.956943, 4.051447, 0.0], [-0.007329, 7.940137, 0.0], [1.304517, 1.725999, 1.505956], [1.546488, 10.00626, 1.505956], [4.294578, 0.975095, 0.0], [-1.430703, 10.770304, 0.0], [0.063446, 4.992491, 1.505956], [2.958625, 7.216202, 1.505956]]}}], "superlattice": {"thicknesses_A": {"β-Al₀.₅In₀.₂₅Ga₁.₂₅O₃": 10.7, "β-AlIn₀.₂₅Ga₀.₇₅O₃": 10.5}, "atoms_held": [2, 5, 9, 12, 16, 19, 22, 25, 29, 32, 36, 39, 44, 47, 50, 53, 58, 61, 64, 67, 71, 74, 78, 81, 85, 88, 93, 96, 100, 103, 107, 110, 113, 116, 121, 124, 127, 130, 135, 138], "structure_before_relaxing_A": {"symbols": ["O", "O", "O", "O", "O", "O", "O", "O", "O", "O", "O", "O", "O", "O", "O", "O", "O", "O", "O", "O", "O", "O", "O", "O", "O", "O", "O", "O", "O", "O", "O", "O", "O", "O", "O", "O", "O", "O", "O", "O", "O", "O", "In", "In", "In", "In", "Ga", "Ga", "Ga", "Al", "Al", "Al", "Al", "Al", "Al", "Al", "Ga", "Ga", "Ga", "Ga", "Ga", "Ga", "Ga", "Ga", "Ga", "Ga", "Ga", "Ga", "Ga", "Ga", "O", "O", "O", "O", "O", "O", "O", "O", "O", "O", "O", "O", "O", "O", "O", "O", "O", "O", "O", "O", "O", "O", "O", "O", "O", "O", "O", "O", "O", "O", "O", "O", "O", "O", "O", "O", "O", "O", "O", "O", "O", "O", "In", "In", "In", "Al", "Al", "Al", "Al", "Al", "Al", "Al", "Al", "Al", "Al", "Al", "Ga", "Ga", "Ga", "Al", "Al", "Al", "Al", "Ga", "Ga", "Ga", "Ga", "Ga", "Ga", "Ga"], "cell": [[5.767, 0.0, 0.0], [-2.839253, 11.878384, 0.0], [0.0, 0.0, 21.258916]], "positions": [[0.167892, 1.802323, -0.0], [0.167892, 1.802323, 3.062065], [0.167892, 1.802323, 6.12413], [0.167892, 1.802323, 9.186195], [2.662442, 1.879501, 3.062065], [2.662442, 1.879501, 6.12413], [2.662442, 1.879501, 9.186195], [0.135679, 5.965203, -0.0], [0.135679, 5.965203, 3.062065], [0.135679, 5.965203, 6.12413], [0.135679, 5.965203, 9.186195], [2.898801, 6.154921, 3.062065], [2.898801, 6.154921, 6.12413], [2.898801, 6.154921, 9.186195], [0.204441, 9.879818, -0.0], [0.204441, 9.879818, 3.062065], [0.204441, 9.879818, 6.12413], [0.204441, 9.879818, 9.186195], [2.708813, 9.941345, 3.062065], [2.708813, 9.941345, 6.12413], [2.708813, 9.941345, 9.186195], [1.427716, 11.838175, 1.531033], [1.427716, 11.838175, 4.593098], [1.427716, 11.838175, 7.655163], [1.465124, 3.740166, 1.531033], [1.465124, 3.740166, 4.593098], [1.465124, 3.740166, 7.655163], [1.465124, 3.740166, 10.717228], [4.346513, 3.922252, 1.531033], [4.346513, 3.922252, 4.593098], [4.346513, 3.922252, 7.655163], [-1.20101, 7.983966, 1.531033], [-1.20101, 7.983966, 4.593098], [-1.20101, 7.983966, 7.655163], [-1.20101, 7.983966, 10.717228], [1.357748, 8.119041, 1.531033], [1.357748, 8.119041, 4.593098], [1.357748, 8.119041, 7.655163], [-1.396134, 11.811167, 1.531033], [-1.396134, 11.811167, 4.593098], [-1.396134, 11.811167, 7.655163], [-1.396134, 11.811167, 10.717228], [2.96456, 4.03211, -0.0], [2.96456, 4.03211, 3.062065], [2.96456, 4.03211, 6.12413], [2.96456, 4.03211, 9.186195], [-0.014816, 7.91282, 3.062065], [-0.014816, 7.91282, 6.12413], [-0.014816, 7.91282, 9.186195], [1.288166, 1.774818, 1.531033], [1.288166, 1.774818, 4.593098], [1.288166, 1.774818, 7.655163], [1.556031, 10.017381, 1.531033], [1.556031, 10.017381, 4.593098], [1.556031, 10.017381, 7.655163], [1.556031, 10.017381, 10.717228], [4.295909, 0.978389, -0.0], [4.295909, 0.978389, 3.062065], [4.295909, 0.978389, 6.12413], [4.295909, 0.978389, 9.186195], [-1.429805, 10.797191, 3.062065], [-1.429805, 10.797191, 6.12413], [-1.429805, 10.797191, 9.186195], [0.058356, 4.942022, 1.531033], [0.058356, 4.942022, 4.593098], [0.058356, 4.942022, 7.655163], [2.941795, 7.169618, 1.531033], [2.941795, 7.169618, 4.593098], [2.941795, 7.169618, 7.655163], [2.941795, 7.169618, 10.717228], [0.17774, 1.760923, 12.223183], [0.17774, 1.760923, 15.235094], [0.17774, 1.760923, 18.247005], [2.657158, 1.869027, 12.223183], [2.657158, 1.869027, 15.235094], [2.657158, 1.869027, 18.247005], [2.657158, 1.869027, -0.0], [0.135324, 6.05225, 12.223183], [0.135324, 6.05225, 15.235094], [0.135324, 6.05225, 18.247005], [2.897963, 6.174111, 12.223183], [2.897963, 6.174111, 15.235094], [2.897963, 6.174111, 18.247005], [2.897963, 6.174111, -0.0], [0.14248, 9.848016, 12.223183], [0.14248, 9.848016, 15.235094], [0.14248, 9.848016, 18.247005], [2.740309, 9.961091, 12.223183], [2.740309, 9.961091, 15.235094], [2.740309, 9.961091, 18.247005], [2.740309, 9.961091, -0.0], [1.402491, 11.819822, 10.717228], [1.402491, 11.819822, 13.729139], [1.402491, 11.819822, 16.74105], [1.402491, 11.819822, 19.752961], [1.449574, 3.752887, 13.729139], [1.449574, 3.752887, 16.74105], [1.449574, 3.752887, 19.752961], [4.366775, 3.938039, 10.717228], [4.366775, 3.938039, 13.729139], [4.366775, 3.938039, 16.74105], [4.366775, 3.938039, 19.752961], [-1.149983, 7.970535, 13.729139], [-1.149983, 7.970535, 16.74105], [-1.149983, 7.970535, 19.752961], [1.329035, 8.120868, 10.717228], [1.329035, 8.120868, 13.729139], [1.329035, 8.120868, 16.74105], [1.329035, 8.120868, 19.752961], [-1.397208, 11.716723, 13.729139], [-1.397208, 11.716723, 16.74105], [-1.397208, 11.716723, 19.752961], [2.956943, 4.051447, 12.223183], [2.956943, 4.051447, 15.235094], [2.956943, 4.051447, 18.247005], [-0.007329, 7.940137, 12.223183], [-0.007329, 7.940137, 15.235094], [-0.007329, 7.940137, 18.247005], [-0.007329, 7.940137, -0.0], [1.304517, 1.725999, 10.717228], [1.304517, 1.725999, 13.729139], [1.304517, 1.725999, 16.74105], [1.304517, 1.725999, 19.752961], [1.546488, 10.00626, 13.729139], [1.546488, 10.00626, 16.74105], [1.546488, 10.00626, 19.752961], [4.294578, 0.975095, 12.223183], [4.294578, 0.975095, 15.235094], [4.294578, 0.975095, 18.247005], [-1.430703, 10.770304, 12.223183], [-1.430703, 10.770304, 15.235094], [-1.430703, 10.770304, 18.247005], [-1.430703, 10.770304, -0.0], [0.063446, 4.992491, 10.717228], [0.063446, 4.992491, 13.729139], [0.063446, 4.992491, 16.74105], [0.063446, 4.992491, 19.752961], [2.958625, 7.216202, 13.729139], [2.958625, 7.216202, 16.74105], [2.958625, 7.216202, 19.752961]]}, "structure_after_relaxing_A": {"symbols": ["O", "O", "O", "O", "O", "O", "O", "O", "O", "O", "O", "O", "O", "O", "O", "O", "O", "O", "O", "O", "O", "O", "O", "O", "O", "O", "O", "O", "O", "O", "O", "O", "O", "O", "O", "O", "O", "O", "O", "O", "O", "O", "In", "In", "In", "In", "Ga", "Ga", "Ga", "Al", "Al", "Al", "Al", "Al", "Al", "Al", "Ga", "Ga", "Ga", "Ga", "Ga", "Ga", "Ga", "Ga", "Ga", "Ga", "Ga", "Ga", "Ga", "Ga", "O", "O", "O", "O", "O", "O", "O", "O", "O", "O", "O", "O", "O", "O", "O", "O", "O", "O", "O", "O", "O", "O", "O", "O", "O", "O", "O", "O", "O", "O", "O", "O", "O", "O", "O", "O", "O", "O", "O", "O", "O", "O", "In", "In", "In", "Al", "Al", "Al", "Al", "Al", "Al", "Al", "Al", "Al", "Al", "Al", "Ga", "Ga", "Ga", "Al", "Al", "Al", "Al", "Ga", "Ga", "Ga", "Ga", "Ga", "Ga", "Ga"], "cell": [[5.767, 0.0, 0.0], [-2.839253, 11.878384, 0.0], [0.0, 0.0, 21.258916]], "positions": [[0.172855, 1.784688, 0.012786], [0.176739, 1.781791, 3.0569], [0.167892, 1.802323, 6.12413], [0.174219, 1.780701, 9.185029], [2.661752, 1.876976, 3.051468], [2.662442, 1.879501, 6.12413], [2.659963, 1.875126, 9.190299], [0.137378, 6.043763, 0.022026], [0.140907, 5.975418, 3.068644], [0.135679, 5.965203, 6.12413], [0.138602, 5.976137, 9.176098], [2.904804, 6.171569, 3.053031], [2.898801, 6.154921, 6.12413], [2.902975, 6.171105, 9.185887], [0.142412, 9.856169, 0.012663], [0.202095, 9.876121, 3.061285], [0.204441, 9.879818, 6.12413], [0.202878, 9.873474, 9.184849], [2.71059, 9.935954, 3.05769], [2.708813, 9.941345, 6.12413], [2.709092, 9.927803, 9.186463], [1.416352, 11.831819, 1.545547], [1.427716, 11.838175, 4.593098], [1.427124, 11.833206, 7.64886], [1.459861, 3.748465, 1.537465], [1.465124, 3.740166, 4.593098], [1.462829, 3.738396, 7.653752], [1.457074, 3.746723, 10.701795], [4.35778, 3.935748, 1.538165], [4.346513, 3.922252, 4.593098], [4.345571, 3.918504, 7.656176], [-1.171041, 7.974125, 1.478026], [-1.20101, 7.983966, 4.593098], [-1.202628, 7.988545, 7.656583], [-1.17569, 7.975867, 10.762635], [1.346562, 8.125168, 1.473927], [1.357748, 8.119041, 4.593098], [1.353929, 8.118771, 7.65594], [-1.394535, 11.768163, 1.47041], [-1.396134, 11.811167, 4.593098], [-1.394446, 11.805432, 7.66307], [-1.396188, 11.765685, 10.769293], [2.963732, 4.043496, 0.015662], [2.962909, 4.043406, 3.059247], [2.96456, 4.03211, 6.12413], [2.958871, 4.04307, 9.182976], [-0.025221, 7.917364, 3.047857], [-0.014816, 7.91282, 6.12413], [-0.026501, 7.915352, 9.197937], [1.298024, 1.754329, 1.530908], [1.288166, 1.774818, 4.593098], [1.289704, 1.770562, 7.653975], [1.554257, 10.01371, 1.523231], [1.556031, 10.017381, 4.593098], [1.553747, 10.011236, 7.653609], [1.550928, 10.011011, 10.716157], [4.297415, 0.976965, 0.025707], [4.295858, 0.978458, 3.067311], [4.295909, 0.978389, 6.12413], [4.294112, 0.976664, 9.172539], [-1.43091, 10.805865, 3.044935], [-1.429805, 10.797191, 6.12413], [-1.432629, 10.79592, 9.20202], [0.063441, 4.972693, 1.522536], [0.058356, 4.942022, 4.593098], [0.05594, 4.943318, 7.654577], [2.951386, 7.195243, 1.52606], [2.941795, 7.169618, 4.593098], [2.939779, 7.176747, 7.65053], [2.948738, 7.193675, 10.711511], [0.171053, 1.783363, 12.221978], [0.17774, 1.760923, 15.235094], [0.177672, 1.762311, 18.250668], [2.65985, 1.874304, 12.226409], [2.657158, 1.869027, 15.235094], [2.658395, 1.870765, 18.249248], [2.661674, 1.876805, 0.008158], [0.133547, 6.042801, 12.213635], [0.135324, 6.05225, 15.235094], [0.138166, 6.052305, 18.250671], [2.894405, 6.158025, 12.222865], [2.897963, 6.174111, 15.235094], [2.899087, 6.176538, 18.250947], [2.896696, 6.161763, 0.012251], [0.142608, 9.855067, 12.222565], [0.14248, 9.848016, 15.235094], [0.140836, 9.848674, 18.253318], [2.740257, 9.975038, 12.22259], [2.740309, 9.961091, 15.235094], [2.73864, 9.96643, 18.252574], [2.740751, 9.980431, 0.013353], [1.415458, 11.828817, 10.692304], [1.403437, 11.82513, 13.722839], [1.402491, 11.819822, 16.74105], [1.403011, 11.827204, 19.768941], [1.452006, 3.754868, 13.727268], [1.449574, 3.752887, 16.74105], [1.453974, 3.756543, 19.762457], [4.35703, 3.930886, 10.699763], [4.367857, 3.942232, 13.729975], [4.366775, 3.938039, 16.74105], [4.367361, 3.948226, 19.760887], [-1.148909, 7.966558, 13.731511], [-1.149983, 7.970535, 16.74105], [-1.14546, 7.963502, 19.758579], [1.343224, 8.120938, 10.766727], [1.331532, 8.121066, 13.729766], [1.329035, 8.120868, 16.74105], [1.334436, 8.123381, 19.76138], [-1.398403, 11.722285, 13.73676], [-1.397208, 11.716723, 16.74105], [-1.397882, 11.724309, 19.752333], [2.962733, 4.040365, 12.219433], [2.956943, 4.051447, 15.235094], [2.95896, 4.051157, 18.251491], [0.001545, 7.939396, 12.23594], [-0.007329, 7.940137, 15.235094], [-0.007089, 7.941006, 18.248642], [0.003031, 7.940971, -0.000894], [1.29659, 1.751261, 10.706901], [1.30285, 1.730406, 13.727247], [1.304517, 1.725999, 16.74105], [1.302596, 1.732715, 19.762169], [1.548477, 10.011762, 13.728181], [1.546488, 10.00626, 16.74105], [1.549408, 10.013047, 19.763132], [4.296141, 0.97605, 12.20929], [4.294578, 0.975095, 15.235094], [4.294735, 0.97325, 18.253997], [-1.429187, 10.774229, 12.237141], [-1.430703, 10.770304, 15.235094], [-1.431421, 10.775001, 18.248608], [-1.427875, 10.778994, -0.002351], [0.0608, 4.968587, 10.717161], [0.065981, 4.992274, 13.728659], [0.063446, 4.992491, 16.74105], [0.067754, 4.996326, 19.761464], [2.95993, 7.209243, 13.724414], [2.958625, 7.216202, 16.74105], [2.961831, 7.208798, 19.764944]]}}, "run_times": ["r²SCAN relaxation of a strained layer in the DFT code, 2 runs (20 atoms): 58 to 86 s each on 16 vCPUs (AMD EPYC, Intel Xeon).", "r²SCAN bands and permittivity of a strained layer in the DFT code, 2 runs (20 atoms): 128 to 178 s each on 16 vCPUs (AMD EPYC, Intel Xeon).", "r²SCAN, HSE06, dielectric-dependent hybrid and spin–orbit levels of a strained layer in the DFT code, 2 runs (20 atoms): 66 to 87 s each on 16 vCPUs (AMD EPYC).", "r²SCAN relaxation of the superlattice (140 atoms): 92 s on 16 vCPUs (AMD EPYC)."]}